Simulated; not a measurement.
{"formula": "NbSbO4", "space_group": "Pna2_1", "property": "electronic permittivity and Born charges", "method": {"name": "HSE06 perturbation theory, with the ions held, on the structure from r²SCAN", "program": "dft", "known_error": "In our tests of HSE06 on 19 crystals without moments, the electronic permittivity was typically 2% from the measured one, and at worst 35% too low."}, "notes": ["Those differ slightly, which adds to the error of any difference between the runs, and can by itself fail a check.", "The indices and the reflectance, at normal incidence, hold well below the gap and above the vibrations, and the polarisability is by Clausius and Mossotti's relation. A single permittivity is a mean over directions, and the single index and the reflectance follow from the mean electronic permittivity. The principal indices are listed lowest first, and the birefringence is their spread.", "Tensors have x along a and y in the plane of a and b, and a Born tensor is that of the atom at its site's listed position, with a row for each direction of the field. An element's sites are numbered in the structure's order.", "The structure's stability wasn't tested in HSE06.", "The values leave out spin–orbit coupling.", "The remaining notes are on the crystal's structure and ground state.", "The gap in r²SCAN is typically 20 to 30% too narrow, by our tests."], "caution": "Some of these results are doubtful; see the notes after them.", "values": {"electronic_permittivity": 5.24, "refractive_index": 2.29, "principal_refractive_indices": [2.267, 2.299, 2.299], "birefringence": 0.032, "reflectance_below_the_gap": 0.154, "electronic_polarisability_Å3_per_formula_unit": 11.4, "electronic_permittivity_tensor": [[5.29, 0, 0], [0, 5.14, 0], [0, 0, 5.29]], "born_charges_e": [{"site": "Nb", "mean": 7.44, "tensor": [[7.41, -0.4, 0.22], [0.21, 8.05, -0.72], [0.69, 0.16, 6.87]]}, {"site": "Sb", "mean": 4.27, "tensor": [[4.26, 0.21, 0.09], [-0.07, 3.7, 0.72], [0.37, 0.93, 4.84]]}, {"site": "O1", "mean": -3.13, "tensor": [[-3.05, 1.72, 0.23], [1.89, -3.54, -1.26], [0.28, -1.25, -2.8]]}, {"site": "O2", "mean": -3.0, "tensor": [[-3.73, -2.36, -0.37], [-2.51, -3.76, -0.27], [-0.08, -0.14, -1.51]]}, {"site": "O3", "mean": -2.6, "tensor": [[-2.7, -1.27, 0.18], [-0.52, -2.06, -0.83], [0.34, -0.99, -3.03]]}, {"site": "O4", "mean": -2.98, "tensor": [[-2.19, 0.62, -0.48], [0.3, -2.38, -1.54], [-0.58, -1.82, -4.37]]}]}, "measured": ["Measured: refractive index 2.42 (stibiocolumbite, at 589 nm, least principal value).", "Measured: refractive index 2.3977 (stibiocolumbite, at 589 nm, least principal value, natural mineral, may contain Ta).", "Measured: refractive index 2.419 (stibiocolumbite, at 589 nm, middle principal value, natural mineral, may contain Ta)."], "structure": {"cell": {"a": 5.567, "b": 4.93, "c": 11.915}, "sites": [["Nb", "4a", 0.1066, 0.014, 0], ["Sb", "4a", 0.0405, 0.4521, 0.253], ["O", "4a", 0.0768, 0.7025, 0.4361], ["O", "4a", 0.138, 0.2188, 0.5373], ["O", "4a", 0.1474, 0.8343, 0.8359], ["O", "4a", 0.1729, 0.1667, 0.1462]], "relaxed_in": "r²SCAN", "starting_structure": "a measured one from the Crystallography Open Database"}, "ground_state": {"method": "r²SCAN", "program": "dft", "energy_above_hull_meV_per_atom": 0, "magnetic_order": "none"}, "notes_on_the_results": {"notes": ["The field's k-mesh was a little too coarse. So HSE06's response is corrected by two thirds of the change that r²SCAN shows from that mesh to a converged one, since HSE06's electronic permittivity changed by about that share in our tests. Uncorrected, the mean electronic permittivity is 5.10."]}, "run_times": {"this_property": ["HSE06 single point (24 atoms, 8 k-points): 22 s on 16 vCPUs (AMD EPYC).", "HSE06 DFPT permittivity and Born charges with their ground state (24 atoms, 8 k-points): 9.3 min on 16 vCPUs (AMD EPYC).", "r²SCAN DFPT permittivity and Born charges with their ground state (24 atoms, 8 k-points): 2.0 min on 4 vCPUs (AMD EPYC).", "r²SCAN DFPT permittivity and Born charges with their ground state (24 atoms, 24 k-points, further k-points of its own for the field's response): 39 s on 16 vCPUs (AMD EPYC).", "Together these used 2.9 vCPU-hours."]}}